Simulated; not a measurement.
{"formula": "TaIrTe4", "space_group": "Pmn2_1", "property": "dilute substitutional solute", "of": {"solute": "Ge"}, "method": {"name": "r²SCAN+rVV10 supercell, relaxed in a fixed cell and corrected for its strain", "program": "dft", "known_error": "In pure non-magnetic metals, plain r²SCAN missed 22 measured heats of solution by 0.13 eV on average and up to 0.5, 32 changes of volume by 0.6 Å³ and up to 3.8, with transition metals' the worst, and 18 bindings with a vacancy by 0.07 eV and up to 0.2, and all three heats at saturation were 0.3 to 0.7 eV too high; no compound was checked."}, "notes": ["One atom of Ge took the place of one of Te or Ta or Ir in a supercell of 72 atoms that repeats every 11.4 Å, and the atoms were relaxed in the fixed cell. Each of 12 unlike sites was calculated.", "An element's sites are numbered in the order in which the structure lists them.", "The values leave out spin–orbit coupling."], "caution": "Some of these results are doubtful; see the notes after them.", "structure": {"cell": {"a": 3.805, "b": 12.533, "c": 13.454}, "sites": [["Ir", "2a", 0, 0.0349, 0], ["Ir", "2a", 0, 0.2537, 0.4928], ["Ta", "2a", 0, 0.5543, 0.0045], ["Ta", "2a", 0, 0.7699, 0.4914], ["Te", "2a", 0, 0.0644, 0.398], ["Te", "2a", 0, 0.1773, 0.8506], ["Te", "2a", 0, 0.3489, 0.1055], ["Te", "2a", 0, 0.3936, 0.6454], ["Te", "2a", 0, 0.5649, 0.3923], ["Te", "2a", 0, 0.694, 0.857], ["Te", "2a", 0, 0.8459, 0.0943], ["Te", "2a", 0, 0.9134, 0.6358]], "relaxed_in": "r²SCAN+rVV10", "starting_structure": "a calculated one from the Materials Project"}, "values": {"replaces": "Te", "site": ["Te", "2a", 0, 0.8459, 0.0943], "heat_of_solution_from_its_element_eV": 0.4, "chemical_potential_of_the_replaced_atom_for_that_heat_from_its_element_eV": -0.25, "heat_of_solution_at_saturation_eV": 0.81, "change_of_volume_Å3_per_solute_atom": -1.8}, "ground_state": {"method": "r²SCAN+rVV10", "program": "dft", "energy_above_hull_meV_per_atom": 0, "magnetic_order": "none"}, "notes_on_the_results": {"notes": ["Its heat of solution on Te7 is 0.40 eV, counted from Ge (space group Fd-3m). That is for the growth of the host that favours the solute most, with a chemical potential, counted from the element at 0 K, of −0.25 eV for Te, in equilibrium with solid TaTe₂ from the Materials Project and solid TaIr₃ from the Materials Project. The heat would be 0.42 eV on Te1, 0.68 eV on Ta2, 0.77 eV on Ta1, 1.07 eV on Ir2, 1.08 eV on Te5, 1.10 eV on Te3, 1.12 eV on Ir1, 1.20 eV on Te6, 1.23 eV on Te8, 1.41 eV on Te2 and 1.42 eV on Te4, in the growth that favours each. So those differences needn't be site preferences. The Ge prefers the site of Te7 to that of Ta2 by 0.83 eV where the host is grown poorest in Te, and the site of Te7 to that of Ta2 by 0.07 eV where it is poorest in Ta or Ir. At saturation the heat on Te7 is 0.81 eV, with chemical potentials, counted from the elements at 0 K, of −0.37 eV for Ge and −0.21 eV for Te, in equilibrium with solid GeTa₂Te₄ (structure by analogy), solid TaIrGe from Alexandria and solid GeIrTe from Alexandria. That heat depends on how stable solid GeTa₂Te₄, solid TaIrGe and solid GeIrTe really are, for which only a predicted structure was used. The higher the heat at saturation, the less dissolves.", "With the Ge on Te7, relaxing moves the nearest atoms: 3 Ir by 0.01 Å outwards. The Ge ends 0.52 Å off the site, and as nearest neighbours has 3 Ir at 2.44 to 2.49 Å. By the cell's stress and the host's bulk modulus, each atom of Ge would shrink the crystal by 1.8 Å³, or 7% of a mean atom's volume. This state has no moments, and no run started with one on the solute.", "On Te1 the Ge would change the volume by −2.0 Å³, ends 0.52 Å off the site, and has 3 Ir at 2.45 to 2.50 Å. On Ta2 it would change the volume by +9.7 Å³, ends 0.64 Å off the site, and has 6 Te at 2.66 to 2.91 Å. On Ta1 it would change the volume by +9.3 Å³, ends 0.58 Å off the site, and has 6 Te at 2.66 to 2.86 Å. On Ir2 it would change the volume by −1.8 Å³, and has 6 Te at 2.75 to 3.21 Å and 2 Ta at 2.92 Å.", "No site between the atoms was calculated. Each cell was relaxed again after the Ge had been pushed 0.3 Å off its place, so that no symmetry could hold it. That gained no more than 0.02 eV. A lower form may still have been missed. Zero-point motion and the entropy of vibrations are left out.", "Only the neutral solute was calculated. The host's bands only touch or overlap slightly, so the real crystal may have a gap, and a charged solute may then cost less.", "The remaining notes are on the crystal's structure and ground state.", "The ground state's bands, in r²SCAN+rVV10, touch or overlap only slightly, and that functional can close a real gap."]}, "run_times": {"this_property": ["Choice of a supercell: 1 s on 16 vCPUs (AMD EPYC).", "r²SCAN+rVV10 single point, 27 runs: from 55 s (24 atoms, 288 k-points) to 14 min (72 atoms, 96 k-points, spin-polarised) on 16 vCPUs (Intel Xeon), summing to 1.8 h.", "r²SCAN+rVV10 relaxation in a fixed cell, 37 runs (72 atoms, 8 k-points): from 48 s (5 steps) to 5.7 min (spin-polarised, 6 steps) on 16 vCPUs, summing to 77 min.", "Together these used 49 vCPU-hours.", "Its runs, timed or not, include those on the perfect crystal, but not any shared ones behind its elements' energies and its competing phases."]}}